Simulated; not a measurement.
{"formula": "Ba2Rh3AgSn4", "space_group": "P-4m2", "property": "optical response and colour of a metal", "method": {"name": "r²SCAN", "program": "dft", "known_error": "In our tests on 21 metals, its reflectance near 633 nm missed the measured one by 4 percentage points in the median, but by 19 to 28 in copper, TiN and AuAl₂, and in an earlier test by 38 in VN."}, "notes": ["The spectrum is that of independent particles, without local fields or spin–orbit coupling. The free electrons' damping isn't calculated, but taken as 0.1 eV. The transitions between bands are smeared by 0.1 eV, and their lifetimes, which would smooth peaks and dips, are left out.", "A reflectance is a flat surface's at normal incidence, and the colour is that of its mirror reflection in daylight. They and ε are means over polarisations. The film is free-standing and has that mean ε, and the sunlight is AM1.5G. The sphere is far smaller than the wavelength, and a value for a range is a mean over photon energy.", "The lowest plasmon is taken as the first energy at which ε₁ rises through zero with an ε₂ under 2, or under 5 if that zero is sharp. The strongest peak of energy loss can lie far higher. Over 8 eV ε₁ often grazes zero, so the plasmon can be many eV wide, and another zero could have counted. Its energy hasn't been tested against measurement."], "structure": {"cell": {"a": 4.76, "c": 10.643}, "sites": [["Ba", "2g", 0, 0.5, 0.246], ["Rh", "1a", 0, 0, 0], ["Rh", "2g", 0, 0.5, 0.6211], ["Ag", "1b", 0.5, 0.5, 0], ["Sn", "1c", 0.5, 0.5, 0.5], ["Sn", "1d", 0, 0, 0.5], ["Sn", "2g", 0, 0.5, 0.8722]], "relaxed_in": "r²SCAN", "starting_structure": "a calculated one from the Alexandria database"}, "values": {"unscreened_plasma_energy_of_free_electrons_eV": 3.8, "least_unscreened_plasma_energy_over_polarisations_eV": 2.3, "polarisation_of_plasmon_and_onset": "across c", "lowest_plasmon_eV": 11.19, "interband_onset_eV": null, "reflectance_percent": {"450 nm": 41, "550 nm": 52, "633 nm": 61, "650 nm": 61}, "permittivity_at_633_nm": {"ε1": -7.3, "ε2": 11}, "interband_ε2": {"0.5 eV": 82, "0.75 eV": 45, "1 eV": 31, "1.25 eV": 21, "1.5 eV": 15, "2 eV": 10, "3 eV": 6.5, "5 eV": 6.1}, "plasmonic_quality_−ε1/ε2_at_633_nm": 0.64, "colour_CIELAB": {"L*": 78, "a*": 3, "b*": 12, "C*": 12}, "sunlight_absorbed_by_an_opaque_piece_percent": 39, "daylight_through_a_10_nm_film_percent": 42, "width_of_hyperbolic_range_eV": 0.0, "absorption_of_a_small_sphere_in_water_um2_per_um3": {"400 to 700 nm": 30, "700 to 1350 nm": 6.6}, "mean_interband_ε2_from_800_to_2500_nm": 34}, "ground_state": {"method": "r²SCAN", "program": "dft", "energy_above_hull_meV_per_atom": 58, "magnetic_order": "none"}, "notes_on_the_results": {"notes": ["The free electrons' plasma energy is 3.80 eV (4.4 across c and 2.3 along c). The plasmon is given for light polarised across c, where the crystal conducts best. That polarisation's ε₁ first rises through zero at 3.26 eV, but with an ε₂ of 6.3 that is too damped to count as a plasmon. The lowest zero that is sharp, or has little loss, is the plasmon at 11.19 eV.", "For light polarised across c, the ε₂ of the transitions between bands is already over 1 at 0.3 eV, the lowest energy that is looked at, so no onset is given. A clear window, in which it stays under 1 just above the plasmon, is looked for only where the plasmon lies under 5 eV.", "The absorption of a small sphere of it in water has no strong, clear peak between 0.5 and 5 eV. The sphere's plasmon needs ε₁ near −3.5 and a small ε₂.", "From 5.96 eV to 6.96 eV, ε₁ is negative for one polarisation and positive for another. But to count as hyperbolic it has to be larger in size than ε₂ in both, and no such range is 0.05 eV wide. Within that stretch it comes nearest at 6.64 eV, where ε is −1.3 + 6.2i across c and 0.19 + 5.1i along c."]}, "run_times": {"this_property": ["r²SCAN single point with independent-particle optics (10 atoms, 256 k-points, 128-point k-mesh for the optics, 170 bands, k·p interpolation between the k-points): 2.3 min on 4 vCPUs (AMD EPYC)."]}}